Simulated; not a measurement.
{"formula": "La3CdAlS7", "space_group": "P6_3", "property": "orbital make-up of the electronic states", "method": {"name": "r²SCAN, with Löwdin's projections of the states", "program": "our DFT code", "known_error": "In our tests on 61 crystals, our DFT code and VASP agreed within 0.05 eV on a centre and 1 point on a share nine times in ten, but another choice of orbitals often changes a share by 10 to 60% of itself, and typically moves a centre by 0.1 eV, or by 0.3 for an early metal's d and 0.7 for a metal's p."}, "notes": ["Our DFT code projects the states on free atoms' orbitals, made orthogonal by Löwdin's method, and our own script averages over energy, so counts and shares are approximate.", "A shell's centre is the mean energy of the middle 80% of its filled states, over all its element's atoms, and its marks are the means around their 10% and 90% points. Its count includes its share of the bonds, so a formally empty shell has one too.", "In our tests against measurement (in arXiv:1505.05245 and arXiv:2007.11150), r²SCAN put the d states of Zn and Cd 1.6 to 3.2 eV too high.", "Energies are from the valence-band top, and states are counted down to −12 eV, or −17 for La 5d, Cd 4d, Al 3p and S 3p. A shell may have gaps between its marks, so its centre is a mean and needn't be a level. Weight in a distant band can pull a mark far out, and the centre too.", "The shares of the highest filled and the lowest empty state are means over any states that are degenerate with them. Those within 0.3 eV can differ, since a flatter band nearby can outweigh that state.", "The rest of the states lies in shells that aren't named, such as most elements' outer s, or in no orbital, as between the atoms. Most metals' empty p shells aren't projected on, so their neighbours' counts and shares take in part of that weight.", "The d shell of La is wide enough to take in part of the neighbours' states, so its weight in the filled states can be too high.", "The f shell of La is empty in the free atom, so its count is mixed in from other states, and its weight in the filled states depends much on the projection.", "r²SCAN puts the empty f levels of La too low, so their share of the lowest empty states can be too high.", "The remaining notes are on the crystal's structure and ground state.", "The gap in r²SCAN is typically 20 to 30% too narrow, by our tests."], "values": {"filled_shells": {"La 5d": {"electrons_per_atom": 1.7, "centre_eV": null, "lower_mark_eV": null, "upper_mark_eV": -0.9}, "La 4f": {"electrons_per_atom": 0.2, "centre_eV": -1.3, "lower_mark_eV": -4.6, "upper_mark_eV": -0.3}, "Cd 4d": {"electrons_per_atom": 10.0, "centre_eV": -7.89, "lower_mark_eV": -8.2, "upper_mark_eV": -7.6}, "Al 3p": {"electrons_per_atom": 1.6, "centre_eV": null, "lower_mark_eV": null, "upper_mark_eV": -1.8}, "S 3p": {"electrons_per_atom": 4.8, "centre_eV": -1.79, "lower_mark_eV": -3.7, "upper_mark_eV": -0.5}}, "shares_within_0.3_eV_of_the_valence_band_top_percent": {"S 3p": 89, "La 5d": 3, "La 4f": 3, "Cd 4d": 2, "the rest": 3}, "shares_within_0.3_eV_of_the_conduction_band_bottom_percent": {"La 5d": 48, "La 4f": 25, "S 3p": 6, "Al 3p": 1, "the rest": 21}, "shares_of_the_highest_filled_state_percent": {"S 3p": 90, "Cd 4d": 3, "La 5d": 3, "La 4f": 2, "the rest": 2}, "shares_of_the_lowest_empty_state_percent": {"La 5d": 61, "La 4f": 22, "S 3p": 2, "Al 3p": 1, "the rest": 13}}, "structure": {"cell": {"a": 10.26, "c": 6.2}, "sites": [["La", "6c", 0.1405, 0.3775, 0], ["Cd", "2a", 0, 0, 0.2839], ["Al", "2b", "1/3", "2/3", 0.4206], ["S", "2b", "1/3", "2/3", 0.7811], ["S", "6c", 0.095, 0.2481, 0.5484], ["S", "6c", 0.1037, 0.5825, 0.273]], "relaxed_in": "r²SCAN", "starting_structure": "a calculated one from the Materials Project"}, "ground_state": {"method": "r²SCAN", "program": "our DFT code", "energy_above_hull_meV_per_atom": 10, "magnetic_order": "none"}, "notes_on_the_results": {"notes": ["Part of La 5d lies far down, among the s bands, which pull its lower mark down to −11.6 eV, and can pull its centre too, which comes out at −3.22 eV, so neither is given as a value.", "Part of Al 3p lies far down, among the s bands, which pull its lower mark down to −12.4 eV, and can pull its centre too, which comes out at −6.18 eV, so neither is given as a value."]}, "run_times": {"this_property": ["Our DFT code, r²SCAN single point with density of states (24 atoms, 36 k-points, 441-point k-mesh for the density of states): 60 s on 16 vCPUs (AMD EPYC)."]}}